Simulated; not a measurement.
{"formula": "SrBi6V4O20", "space_group": "P-1", "property": "infrared spectrum", "method": {"name": "r²SCAN, from the harmonic vibrations at Γ and the Born charges", "program": "dft", "known_error": "In our tests of r²SCAN on 200 measured infrared and Raman lines of 41 crystals, half of the frequencies were within 1.6% and nine in ten within 7%, soft ones worst, but no intensity was compared with a measurement."}, "notes": ["By symmetry, the optical modes are 45Ag, seen in Raman spectra alone; and 45Au, seen in infrared spectra alone.", "Only a few kinds of bond are examined in naming a mode's motion, so it may also stretch others.", "The lines are at their harmonic, transverse frequencies. Stability away from Γ wasn't calculated. Intensities are areas, averaged over directions and for a mole of the formula as it's written. A relative one has the largest as 100, and is null where symmetry forbids the line. Only the main shares of the kinetic energy are given.", "The values leave out spin–orbit coupling.", "The remaining notes are on the crystal's structure and ground state.", "With spin–orbit coupling a gap in r²SCAN is usually too narrow, so it needn't be nearer the real one than the gap without."], "caution": "The crystal's structure or ground state is in some doubt; see the notes after the results.", "values": {"infrared_active_lines": 45, "strongest_line_cm-1": 770, "its_intensity_km_per_mol": 5302, "total_intensity_km_per_mol": 35555, "highest_polar_longitudinal_frequency_cm-1": 918, "lines": [{"frequency_cm-1": 39, "symmetry": "Ag", "relative_intensity": null, "raman_active": true, "kinetic_energy": "Bi 96%"}, {"frequency_cm-1": 49, "symmetry": "Au", "relative_intensity": 3, "raman_active": false, "kinetic_energy": "Bi 60%, Sr 25%"}, {"frequency_cm-1": 53, "symmetry": "Au", "relative_intensity": 12, "raman_active": false, "kinetic_energy": "Sr 41%, O 28%, Bi 27%"}, {"frequency_cm-1": 57, "symmetry": "Ag", "relative_intensity": null, "raman_active": true, "kinetic_energy": "Bi 81%"}, {"frequency_cm-1": 63, "symmetry": "Au", "relative_intensity": 0, "raman_active": false, "kinetic_energy": "Bi 87%"}, {"frequency_cm-1": 68, "symmetry": "Ag", "relative_intensity": null, "raman_active": true, "kinetic_energy": "Bi 90%"}, {"frequency_cm-1": 71, "symmetry": "Au", "relative_intensity": 9, "raman_active": false, "kinetic_energy": "Bi 64%, O 19%"}, {"frequency_cm-1": 73, "symmetry": "Ag", "relative_intensity": null, "raman_active": true, "kinetic_energy": "Bi 86%"}, {"frequency_cm-1": 78, "symmetry": "Ag", "relative_intensity": null, "raman_active": true, "kinetic_energy": "Bi 85%"}, {"frequency_cm-1": 80, "symmetry": "Au", "relative_intensity": 3, "raman_active": false, "kinetic_energy": "Bi 88%"}, {"frequency_cm-1": 85, "symmetry": "Au", "relative_intensity": 7, "raman_active": false, "kinetic_energy": "Bi 35%, O 31%, Sr 28%"}, {"frequency_cm-1": 88, "symmetry": "Ag", "relative_intensity": null, "raman_active": true, "kinetic_energy": "Bi 78%, O 16%"}, {"frequency_cm-1": 93, "symmetry": "Ag", "relative_intensity": null, "raman_active": true, "kinetic_energy": "Bi 90%"}, {"frequency_cm-1": 97, "symmetry": "Au", "relative_intensity": 15, "raman_active": false, "kinetic_energy": "O 45%, Bi 24%, V 22%", "motion": "shifts VO₄ groups"}, {"frequency_cm-1": 104, "symmetry": "Au", "relative_intensity": 4, "raman_active": false, "kinetic_energy": "Bi 37%, O 36%, V 17%"}, {"frequency_cm-1": 111, "symmetry": "Ag", "relative_intensity": null, "raman_active": true, "kinetic_energy": "O 69%, Bi 16%, V 15%"}, {"frequency_cm-1": 112, "symmetry": "Au", "relative_intensity": 8, "raman_active": false, "kinetic_energy": "Bi 40%, O 31%, Sr 17%"}, {"frequency_cm-1": 117, "symmetry": "Ag", "relative_intensity": null, "raman_active": true, "kinetic_energy": "O 59%, V 33%", "motion": "shifts VO₄ groups"}, {"frequency_cm-1": 118, "symmetry": "Au", "relative_intensity": 11, "raman_active": false, "kinetic_energy": "Bi 47%, O 32%"}, {"frequency_cm-1": 121, "symmetry": "Ag", "relative_intensity": null, "raman_active": true, "kinetic_energy": "O 57%, V 34%", "motion": "shifts VO₄ groups"}, {"frequency_cm-1": 121, "symmetry": "Au", "relative_intensity": 10, "raman_active": false, "kinetic_energy": "O 54%, Bi 22%, V 16%"}, {"frequency_cm-1": 123, "symmetry": "Ag", "relative_intensity": null, "raman_active": true, "kinetic_energy": "O 73%, Bi 20%", "motion": "turns VO₄ groups"}, {"frequency_cm-1": 129, "symmetry": "Au", "relative_intensity": 7, "raman_active": false, "kinetic_energy": "Bi 50%, O 33%, V 16%"}, {"frequency_cm-1": 135, "symmetry": "Ag", "relative_intensity": null, "raman_active": true, "kinetic_energy": "Bi 45%, O 43%"}, {"frequency_cm-1": 139, "symmetry": "Ag", "relative_intensity": null, "raman_active": true, "kinetic_energy": "O 63%, V 20%, Bi 17%"}, {"frequency_cm-1": 141, "symmetry": "Au", "relative_intensity": 6, "raman_active": false, "kinetic_energy": "O 39%, Bi 36%, V 19%"}, {"frequency_cm-1": 147, "symmetry": "Ag", "relative_intensity": null, "raman_active": true, "kinetic_energy": "Bi 59%, O 28%"}, {"frequency_cm-1": 151, "symmetry": "Ag", "relative_intensity": null, "raman_active": true, "kinetic_energy": "Bi 45%, O 31%, V 23%"}, {"frequency_cm-1": 153, "symmetry": "Au", "relative_intensity": 18, "raman_active": false, "kinetic_energy": "O 56%, Bi 18%"}, {"frequency_cm-1": 165, "symmetry": "Ag", "relative_intensity": null, "raman_active": true, "kinetic_energy": "O 49%, V 26%, Bi 26%"}, {"frequency_cm-1": 169, "symmetry": "Au", "relative_intensity": 9, "raman_active": false, "kinetic_energy": "O 47%, V 27%, Sr 25%", "motion": "shifts VO₄ groups"}, {"frequency_cm-1": 177, "symmetry": "Au", "relative_intensity": 5, "raman_active": false, "kinetic_energy": "O 72%, Bi 20%", "motion": "turns VO₄ groups"}, {"frequency_cm-1": 180, "symmetry": "Au", "relative_intensity": 8, "raman_active": false, "kinetic_energy": "O 51%, Sr 35%"}, {"frequency_cm-1": 180, "symmetry": "Ag", "relative_intensity": null, "raman_active": true, "kinetic_energy": "O 80%", "motion": "turns VO₄ groups"}, {"frequency_cm-1": 184, "symmetry": "Ag", "relative_intensity": null, "raman_active": true, "kinetic_energy": "O 55%, V 30%, Bi 15%"}, {"frequency_cm-1": 194, "symmetry": "Au", "relative_intensity": 0, "raman_active": false, "kinetic_energy": "O 91%", "motion": "turns VO₄ groups"}, {"frequency_cm-1": 195, "symmetry": "Au", "relative_intensity": 1, "raman_active": false, "kinetic_energy": "O 78%, Sr 15%", "motion": "turns VO₄ groups"}, {"frequency_cm-1": 203, "symmetry": "Ag", "relative_intensity": null, "raman_active": true, "kinetic_energy": "O 84%", "motion": "turns VO₄ groups"}, {"frequency_cm-1": 231, "symmetry": "Au", "relative_intensity": 8, "raman_active": false, "kinetic_energy": "O 76%"}, {"frequency_cm-1": 232, "symmetry": "Ag", "relative_intensity": null, "raman_active": true, "kinetic_energy": "O 93%", "motion": "turns VO₄ groups"}, {"frequency_cm-1": 245, "symmetry": "Au", "relative_intensity": 4, "raman_active": false, "kinetic_energy": "O 75%, V 15%"}, {"frequency_cm-1": 251, "symmetry": "Ag", "relative_intensity": null, "raman_active": true, "kinetic_energy": "O 88%"}, {"frequency_cm-1": 256, "symmetry": "Au", "relative_intensity": 10, "raman_active": false, "kinetic_energy": "O 91%"}, {"frequency_cm-1": 279, "symmetry": "Ag", "relative_intensity": null, "raman_active": true, "kinetic_energy": "O 88%"}, {"frequency_cm-1": 291, "symmetry": "Au", "relative_intensity": 0, "raman_active": false, "kinetic_energy": "O 97%", "motion": "bends VO₄ groups"}, {"frequency_cm-1": 294, "symmetry": "Au", "relative_intensity": 13, "raman_active": false, "kinetic_energy": "O 90%"}, {"frequency_cm-1": 304, "symmetry": "Ag", "relative_intensity": null, "raman_active": true, "kinetic_energy": "O 91%"}, {"frequency_cm-1": 310, "symmetry": "Ag", "relative_intensity": null, "raman_active": true, "kinetic_energy": "O 89%", "motion": "bends VO₄ groups"}, {"frequency_cm-1": 316, "symmetry": "Ag", "relative_intensity": null, "raman_active": true, "kinetic_energy": "O 91%", "motion": "bends VO₄ groups"}, {"frequency_cm-1": 316, "symmetry": "Au", "relative_intensity": 7, "raman_active": false, "kinetic_energy": "O 97%", "motion": "bends VO₄ groups"}, {"frequency_cm-1": 328, "symmetry": "Au", "relative_intensity": 9, "raman_active": false, "kinetic_energy": "O 92%", "motion": "bends VO₄ groups"}, {"frequency_cm-1": 334, "symmetry": "Ag", "relative_intensity": null, "raman_active": true, "kinetic_energy": "O 98%", "motion": "bends VO₄ groups"}, {"frequency_cm-1": 335, "symmetry": "Au", "relative_intensity": 0, "raman_active": false, "kinetic_energy": "O 87%", "motion": "bends VO₄ groups"}, {"frequency_cm-1": 346, "symmetry": "Au", "relative_intensity": 2, "raman_active": false, "kinetic_energy": "O 87%", "motion": "bends VO₄ groups"}, {"frequency_cm-1": 346, "symmetry": "Ag", "relative_intensity": null, "raman_active": true, "kinetic_energy": "O 88%", "motion": "bends VO₄ groups"}, {"frequency_cm-1": 354, "symmetry": "Au", "relative_intensity": 12, "raman_active": false, "kinetic_energy": "O 82%, V 17%", "motion": "bends VO₄ groups"}, {"frequency_cm-1": 356, "symmetry": "Ag", "relative_intensity": null, "raman_active": true, "kinetic_energy": "O 83%, V 17%", "motion": "bends VO₄ groups"}, {"frequency_cm-1": 364, "symmetry": "Ag", "relative_intensity": null, "raman_active": true, "kinetic_energy": "O 91%", "motion": "bends VO₄ groups"}, {"frequency_cm-1": 367, "symmetry": "Au", "relative_intensity": 2, "raman_active": false, "kinetic_energy": "O 84%, V 15%", "motion": "bends VO₄ groups"}, {"frequency_cm-1": 372, "symmetry": "Au", "relative_intensity": 4, "raman_active": false, "kinetic_energy": "O 94%", "motion": "bends VO₄ groups"}, {"frequency_cm-1": 381, "symmetry": "Ag", "relative_intensity": null, "raman_active": true, "kinetic_energy": "O 89%", "motion": "bends VO₄ groups"}, {"frequency_cm-1": 391, "symmetry": "Ag", "relative_intensity": null, "raman_active": true, "kinetic_energy": "O 90%", "motion": "bends VO₄ groups"}, {"frequency_cm-1": 397, "symmetry": "Au", "relative_intensity": 8, "raman_active": false, "kinetic_energy": "O 92%", "motion": "bends VO₄ groups"}, {"frequency_cm-1": 401, "symmetry": "Ag", "relative_intensity": null, "raman_active": true, "kinetic_energy": "O 92%", "motion": "bends VO₄ groups"}, {"frequency_cm-1": 404, "symmetry": "Au", "relative_intensity": 2, "raman_active": false, "kinetic_energy": "O 92%", "motion": "bends VO₄ groups"}, {"frequency_cm-1": 414, "symmetry": "Au", "relative_intensity": 11, "raman_active": false, "kinetic_energy": "O 88%", "motion": "stretches Bi–O"}, {"frequency_cm-1": 425, "symmetry": "Ag", "relative_intensity": null, "raman_active": true, "kinetic_energy": "O 95%", "motion": "bends VO₄ groups"}, {"frequency_cm-1": 434, "symmetry": "Ag", "relative_intensity": null, "raman_active": true, "kinetic_energy": "O 98%", "motion": "stretches Bi–O"}, {"frequency_cm-1": 441, "symmetry": "Ag", "relative_intensity": null, "raman_active": true, "kinetic_energy": "O 98%", "motion": "stretches Bi–O"}, {"frequency_cm-1": 469, "symmetry": "Au", "relative_intensity": 42, "raman_active": false, "kinetic_energy": "O 86%", "motion": "stretches Bi–O"}, {"frequency_cm-1": 487, "symmetry": "Au", "relative_intensity": 34, "raman_active": false, "kinetic_energy": "O 93%", "motion": "stretches Bi–O"}, {"frequency_cm-1": 518, "symmetry": "Au", "relative_intensity": 23, "raman_active": false, "kinetic_energy": "O 93%", "motion": "stretches Bi–O"}, {"frequency_cm-1": 532, "symmetry": "Ag", "relative_intensity": null, "raman_active": true, "kinetic_energy": "O 97%", "motion": "stretches Bi–O"}, {"frequency_cm-1": 587, "symmetry": "Ag", "relative_intensity": null, "raman_active": true, "kinetic_energy": "O 95%", "motion": "stretches Bi–O"}, {"frequency_cm-1": 750, "symmetry": "Ag", "relative_intensity": null, "raman_active": true, "kinetic_energy": "O 62%, V 38%", "motion": "stretches V–O antisymmetrically"}, {"frequency_cm-1": 758, "symmetry": "Au", "relative_intensity": 27, "raman_active": false, "kinetic_energy": "O 65%, V 35%", "motion": "stretches V–O antisymmetrically"}, {"frequency_cm-1": 760, "symmetry": "Ag", "relative_intensity": null, "raman_active": true, "kinetic_energy": "O 62%, V 37%", "motion": "stretches V–O antisymmetrically"}, {"frequency_cm-1": 768, "symmetry": "Au", "relative_intensity": 35, "raman_active": false, "kinetic_energy": "O 61%, V 38%", "motion": "stretches V–O antisymmetrically"}, {"frequency_cm-1": 770, "symmetry": "Au", "relative_intensity": 100, "raman_active": false, "kinetic_energy": "O 62%, V 38%", "motion": "stretches V–O antisymmetrically"}, {"frequency_cm-1": 773, "symmetry": "Ag", "relative_intensity": null, "raman_active": true, "kinetic_energy": "O 62%, V 38%", "motion": "stretches V–O antisymmetrically"}, {"frequency_cm-1": 776, "symmetry": "Ag", "relative_intensity": null, "raman_active": true, "kinetic_energy": "O 64%, V 35%", "motion": "stretches V–O antisymmetrically"}, {"frequency_cm-1": 792, "symmetry": "Au", "relative_intensity": 79, "raman_active": false, "kinetic_energy": "O 69%, V 30%", "motion": "stretches V–O antisymmetrically"}, {"frequency_cm-1": 804, "symmetry": "Ag", "relative_intensity": null, "raman_active": true, "kinetic_energy": "O 68%, V 32%", "motion": "stretches V–O antisymmetrically"}, {"frequency_cm-1": 812, "symmetry": "Au", "relative_intensity": 61, "raman_active": false, "kinetic_energy": "O 72%, V 28%", "motion": "stretches V–O antisymmetrically"}, {"frequency_cm-1": 837, "symmetry": "Au", "relative_intensity": 23, "raman_active": false, "kinetic_energy": "O 75%, V 25%", "motion": "stretches V–O antisymmetrically"}, {"frequency_cm-1": 844, "symmetry": "Ag", "relative_intensity": null, "raman_active": true, "kinetic_energy": "O 93%", "motion": "stretches V–O"}, {"frequency_cm-1": 851, "symmetry": "Au", "relative_intensity": 5, "raman_active": false, "kinetic_energy": "O 90%", "motion": "stretches V–O"}, {"frequency_cm-1": 862, "symmetry": "Ag", "relative_intensity": null, "raman_active": true, "kinetic_energy": "O 79%, V 21%", "motion": "stretches V–O"}, {"frequency_cm-1": 869, "symmetry": "Ag", "relative_intensity": null, "raman_active": true, "kinetic_energy": "O 92%", "motion": "stretches V–O"}, {"frequency_cm-1": 873, "symmetry": "Au", "relative_intensity": 14, "raman_active": false, "kinetic_energy": "O 94%", "motion": "stretches V–O"}]}, "structure": {"cell": {"a": 7.149, "b": 7.95, "c": 9.384, "alpha": 106.65, "beta": 93.75, "gamma": 112.68}, "sites": [["Sr", "1a", 0, 0, 0], ["Bi", "2i", 0.2008, 0.7104, 0.6705], ["Bi", "2i", 0.3438, 0.1264, 0.519], ["Bi", "2i", 0.4235, 0.7913, 0.0713], ["V", "2i", 0.0533, 0.275, 0.7596], ["V", "2i", 0.3446, 0.3945, 0.2607], ["O", "2i", 0.0529, 0.791, 0.4258], ["O", "2i", 0.1059, 0.2439, 0.2741], ["O", "2i", 0.1296, 0.8314, 0.1447], ["O", "2i", 0.1692, 0.5254, 0.837], ["O", "2i", 0.2318, 0.1804, 0.7575], ["O", "2i", 0.3345, 0.9097, 0.8959], ["O", "2i", 0.3541, 0.3048, 0.0751], ["O", "2i", 0.3745, 0.6313, 0.3143], ["O", "2i", 0.4453, 0.9636, 0.6281], ["O", "2i", 0.4691, 0.6257, 0.6305]], "relaxed_in": "r²SCAN", "starting_structure": "a calculated one from the Materials Project"}, "ground_state": {"method": "r²SCAN", "program": "dft", "energy_above_hull_meV_per_atom": 0, "magnetic_order": "none"}, "notes_on_the_results": {"notes": ["The Born charges, as means over directions and each element's atoms, are 2.66 for Sr, 4.83 for Bi, 4.05 for V and −2.39 for O. A line's dipole needn't follow from the mean Born charges, since their principal values run from 2.06 to 3.07 for Sr, from 3.55 to 5.80 for Bi and from −4.96 to −0.71 for O.", "The remaining notes are on the crystal's structure and ground state.", "The ground state's band edges weren't searched for again with spin–orbit coupling, so its gap with that may be too wide.", "Without spin–orbit coupling, a wide gap in r²SCAN of an oxide of Bi is typically within about 10% of the measured edge of absorption."]}, "run_times": {"this_property": ["r²SCAN DFPT Γ-point phonons, permittivity and Born charges with their ground state (31 atoms, 24 k-points, further k-points of its own for the field's response): 2.5 min on 16 vCPUs (AMD EPYC).", "r²SCAN DFPT Γ-point phonons with their ground state (31 atoms, 100 k-points): 6.8 min on 16 vCPUs (AMD EPYC).", "Together these used 2.5 vCPU-hours."]}}